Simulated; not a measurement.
{"formula": "V4MoRu", "space_group": "P4/mmm", "property": "electric field gradients and quadrupole couplings", "method": {"name": "r²SCAN", "program": "dft", "known_error": "In our tests on 74 crystals, 83 quadrupole couplings of various elements lay typically 10% from the measured ones, and within 25% four times in five, though small ones can be far off."}, "notes": ["The gradients are for atoms at rest. Vzz is the tensor's principal value of largest size. A coupling is the size of eQVzz/h, for the isotope's tabulated quadrupole moment Q (Stone, IAEA, INDC(NDS)-0833, 2021). A site's number counts its element's sites in the structure's order."], "caution": "Some of these results are doubtful; see the notes after them.", "values": {"sites": {"V1": {"Vzz_1e21_V_per_m2": -0.37, "asymmetry": 0.0, "Vzz_axis": "along c", "isotope": "51V", "quadrupole_coupling_size_MHz": 0.469, "highest_NQR_line_MHz": 0.101}, "V2": {"Vzz_1e21_V_per_m2": 1.28, "asymmetry": 0.0, "Vzz_axis": "along c", "isotope": "51V", "quadrupole_coupling_size_MHz": 1.61, "highest_NQR_line_MHz": 0.344}, "Mo": {"Vzz_1e21_V_per_m2": null}, "Ru": {"Vzz_1e21_V_per_m2": -4.14, "asymmetry": 0.0, "isotope": "101Ru", "quadrupole_coupling_size_MHz": 46.0, "highest_NQR_line_MHz": 13.8}}}, "structure": {"cell": {"a": 2.993, "c": 9.073}, "sites": [["V", "2g", 0, 0, 0.3344], ["V", "2h", 0.5, 0.5, 0.1694], ["Mo", "1a", 0, 0, 0], ["Ru", "1d", 0.5, 0.5, 0.5]], "relaxed_in": "r²SCAN", "starting_structure": "a calculated one from the Open Quantum Materials Database"}, "ground_state": {"method": "r²SCAN", "program": "dft", "energy_above_hull_meV_per_atom": 10, "magnetic_order": "none"}, "notes_on_the_results": {"notes": ["In 10²¹ V/m², Vzz comes out as −0.13 (asymmetry 0.00) at Mo. That isn't given as a value, since it changes much with the k-points.", "At V1, a coarser mesh of k-points changes the gradient by 6%.", "By Löwdin's projections, V1's d orbitals hold 3.90 electrons, and dxy + dx²−y² − (dxz + dyz)/2 − dz² is −0.02, with z along the axis of Vzz; V2's d orbitals hold 3.97 electrons, and dxy + dx²−y² − (dxz + dyz)/2 − dz² is 0.00, with z along the axis of Vzz. These counts move charge from anions to cations, so they compare only between sites with like neighbours, and to about 0.03 electron. A positive imbalance makes Vzz more positive, but uneven p orbitals, which aren't counted, often outweigh it.", "At Ru, a coarser mesh of k-points may change the gradient by up to a quarter, or by 0.04 × 10²¹ V/m² where it is small."]}, "run_times": {"this_property": ["r²SCAN single point with electric field gradients (6 atoms, 4,704 k-points): 10 s on 16 vCPUs (AMD EPYC).", "r²SCAN single point with electric field gradients (6 atoms, 2,250 k-points): 19 s on 4 vCPUs (AMD EPYC).", "r²SCAN single point (6 atoms, 1,152 k-points): 14 s on 4 vCPUs (AMD EPYC).", "Together these used 4.9 vCPU-minutes."]}}